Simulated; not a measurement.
{"formula": "LaScPt2Ga2", "space_group": "P-3m1", "property": "Bader charges", "method": {"name": "r²SCAN, with Bader's analysis of the density", "program": "our DFT code", "known_error": "In our tests on over 100 crystals, our DFT code's and VASP's mean charges of an element differed by 0.01 e in the median, and by about 0.3 e at most, in perchlorates, where our DFT code's match a calculation with all the electrons."}, "notes": ["A Bader charge is not an oxidation state: in a salt it's usually smaller, and in an alloy it also counts how the atoms share the space.", "Our own script averages the atoms' charges, and gives any maximum of the density on a bond between two like atoms of a non-metal or metalloid to those atoms.", "Electrons between the atoms, as in an electride, count as an atom's unless the density has a maximum there.", "The values leave out spin–orbit coupling."], "values": {"mean_charges_e": {"La": 1.63, "Sc": 1.62, "Pt": -1.69, "Ga": 0.06}, "mean_basin_volumes_Å3": {"La": 22.2, "Sc": 10.5, "Pt": 27.0, "Ga": 16.5}}, "structure": {"cell": {"a": 4.427, "c": 7.053}, "sites": [["La", "1a", 0, 0, 0], ["Sc", "1b", 0, 0, 0.5], ["Pt", "2d", "1/3", "2/3", 0.2982], ["Ga", "2d", "1/3", "2/3", 0.6969]], "relaxed_in": "r²SCAN", "starting_structure": "a calculated one from the Alexandria database"}, "ground_state": {"method": "r²SCAN", "program": "our DFT code", "energy_above_hull_meV_per_atom": 0, "magnetic_order": "none"}, "run_times": {"this_property": ["Our DFT code, r²SCAN single point with Bader charges (6 atoms, 847 k-points): 16 s on 4 vCPUs (AMD EPYC)."]}}